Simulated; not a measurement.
{"step": "BH* → B* + H*", "face": "Mo(111)", "about": "Part of a network of reactions for the thermal atomic layer deposition of Mo on itself. The slab was cut from the crystal at rev-vdW-DF2's lattice (a = 3.149 Å), and is 9.7 Å thick, with its lowest 50% of atoms held. In rev-vdW-DF2 its surface energy is 8% above that of the lowest face that was tried, (110). In rev-vdW-DF2's tests of this slab with Cl, CO and an adatom, a finer k-mesh than the energies' moved an energy of adsorption by up to 0.03 eV (1.5%), a wider cell (where the site was the same) by 0.010 eV (0.6%), and more held layers by 0.06 eV (3.7%), where the percentages are of those energies' mean size.", "method": "Plane-wave PAW DFT in our DFT code. rev-vdW-DF2 made the structures and vibrations, from starts that learned potentials proposed, and r²SCAN+rVV10, optB88-vdW and RPBE are single points on those structures. optB88-vdW is close kin to rev-vdW-DF2, so their agreement shows little, and RPBE has no dispersion, so it binds large fragments too weakly. A star marks what is adsorbed. Each fragment is alone in its cell on a clean face, where a film that grows is crowded and rough. Energies are electronic, with no zero-point energy unless they say so. The slab is Mo84, with its lowest 42 atoms held, in a cell of 1.20 nm² by 25 Å, with a dipole correction. Its k-mesh is 2×2 shifted for structures and 3×3 shifted for energies, which are extrapolated from a Gaussian smearing of 0.2 eV. Each energy had a search for lower electronic states. rev-vdW-DF2's also tested for a magnet, and the other methods have spin only where it found one. Wavenumbers are with the slab held still, so by the reduced mass the stretch of a bond to one of its atoms is too low, by up to about half where that atom is much the lighter. Reactants and products are each at their lowest found, and apart, from runs that aren't among those timed here. Atoms count as bonded within 1.22 times the sum of their covalent radii plus 0.1 Å, and hollows of different stacking aren't told apart.", "search": "The learned potential PET-MAD began 18 scans and 40 guesses with the bonds half made, and refined the lowest, which it also tried at 24 other places. Another learned potential climbed from 32 copies of the lowest tops. DFT tried 3 of the lowest paths, and a lower one may exist. Moves between sites and conformers are taken to be faster than the step. One calculator jumped between all these structures, which is the likely cause of any warning on its trajectory's energy.", "known_errors": ["Against 15 barriers of small molecules on Ru, Rh, Ir and NiAl, derived from measurements (three are those of functionals that match molecular beams, one of them RPBE), the mean absolute error was 0.41 eV (46% of the mean size) in rev-vdW-DF2, 0.50 (55%) in r²SCAN+rVV10, 0.35 (39%) in optB88-vdW and 0.16 (18%) in RPBE. On average rev-vdW-DF2 put the 7 from the gas 0.56 eV (77%) too low, the 5 splittings on the surface 0.29 eV (31%) too low and the 3 recombinations 0.28 eV (22%) too high. In rev-vdW-DF2, 29 differences between them of over 0.2 eV (0.87 on average) were 58% off, and 86% had the right sign. So rev-vdW-DF2 missed our pass mark (0.2 eV and 25%, with differences under 50% off and 85% right in sign). RPBE met it. Trends between faces are barely tested. No measured case had a halogen, a precursor or a large ligand, or was on Mo or a silicide.", "A random 162 steps were searched again on PET-MAD alone, about three times as hard and from another seed. In rev-vdW-DF2 its top was over 0.1 eV lower (about 14% of a typical barrier) in 24, and that much higher in 11. Only 10 of the lower ones were converged saddles that lead to the products, and those were at most 0.5 eV lower.", "As a test of the program alone, VASP made r²SCAN+rVV10 single points on the same structures for 1099 steps of smaller fragments without spin. Its barriers differed from our DFT code's by a mean 0.004 eV (0.6% of their mean size), and by at most 0.03."], "outcome": "The top is a saddle that was converged on DFT's forces, with a negative curvature along its mode. DFT relaxations from its two sides gave the structures before and after it. Those could stop at 0.05 eV/Å, so either may be a shelf and no true minimum.", "top_above_the_reactants_eV": {"rev-vdW-DF2": 0.48, "r²SCAN+rVV10": 0.43, "optB88-vdW": 0.53, "RPBE": 0.5, "range": "0.10 eV, 21% of their mean size (0.10 eV without RPBE)"}, "reaction_energy_eV": {"rev-vdW-DF2": 0.05, "r²SCAN+rVV10": -0.05, "optB88-vdW": 0.07, "RPBE": 0.03, "range": "0.12 eV, of values near zero (0.12 eV without RPBE)", "signs": "differ"}, "rates": {"about": "By transition-state theory, at kT/h over the highest in free energy of the top and the two sides, with no tunnelling, diffusion or count of equivalent paths. Where two fragments meet, a constant is per site, and is to be multiplied by both coverages. The adsorbate's atoms vibrate harmonically on a rigid slab, with imaginary modes and those under 50 cm⁻¹ raised to that, which understates the entropy of what is loosely bound.", "°C": [200, 300, 400], "forward": {"rev-vdW-DF2_zero_point_change_to_the_top_eV": -0.06, "rev-vdW-DF2_prefactor_over_the_top_at_300_°C_per_s": "1.9e+12", "log10_rate_constant_per_s": {"rev-vdW-DF2": [7.9, 8.6, 9.2], "r²SCAN+rVV10": [8.4, 9.1, 9.6], "optB88-vdW": [7.4, 8.2, 8.8], "RPBE": [7.6, 8.5, 9.0], "range": [1.0, 0.9, 0.8], "range_without_RPBE": [1.0, 0.9, 0.8]}}, "backward": {"rev-vdW-DF2_zero_point_change_to_the_top_eV": -0.02, "rev-vdW-DF2_prefactor_over_the_top_at_300_°C_per_s": "2.2e+12", "log10_rate_constant_per_s": {"rev-vdW-DF2": [8.0, 8.8, 9.3], "r²SCAN+rVV10": [7.5, 8.4, 9.0], "optB88-vdW": [7.7, 8.5, 9.1], "RPBE": [7.6, 8.4, 9.0], "range": [0.5, 0.4, 0.3], "range_without_RPBE": [0.5, 0.4, 0.3]}}}, "in_rev-vdW-DF2": {"apart": {"BH*": "B to 5 Mo", "B*": "B to 7 Mo", "H*": "H to 2 Mo"}, "along_the_path": {"before": {"eV_against_the_top_on_the_structures_mesh": -0.47, "parting_B1–H2_Å": 1.26, "bonded": "B to 4 Mo; H to 1 Mo"}, "top": {"eV_against_the_top_on_the_structures_mesh": 0.0, "parting_B1–H2_Å": 1.86, "bonded": "B to 4 Mo; H to 2 Mo"}, "after": {"eV_against_the_top_on_the_structures_mesh": -0.36, "parting_B1–H2_Å": 3.73, "bonded": "B to 7 Mo; H to 3 Mo"}}, "at_the_top": {"bonds_to_the_slab_Å": {"B1–Mo(s)": [2.13, 2.29, 2.33, 2.44], "H2–Mo(s)": [1.93, 2.01]}, "bader_charge_e": -0.97, "bader_charges_e": {"B1": -0.61, "H2": -0.36}, "work_function_eV": {"clean": 4.27, "with_it": 4.34}, "d_band_centre_of_the_bonded_atoms_when_clean_eV": -0.18, "largest_move_of_a_slab_atom_Å": 0.25, "wavenumbers_cm-1": "635i 223 316 516 798 1132", "structure_Å": "B1 0.00 0.00 0.41; H2 0.66 -1.64 0.98; Mo(s) -0.25 -0.36 -1.68; Mo(s) 1.47 1.61 -0.69; Mo(s) 2.16 -0.82 0.08; Mo(s) -1.05 2.00 0.05; Mo(s) 0.60 -2.80 -0.66"}}, "run_times": ["a search for a fragment's poses with the learned potential PET-MAD (86 atoms): 87 s on 16 vCPUs (AMD EPYC).", "a search for a step's saddles with the learned potential PET-MAD (86 atoms): 823 s on 16 vCPUs (Intel Xeon).", "rev-vdW-DF2 search for a saddle and its ends in our DFT code, with the learned potential PET-MAD choosing the steps, 2 runs (86 atoms): 1,489 to 1,500 s each on 16 vCPUs (Intel Xeon).", "rev-vdW-DF2 relaxation of a slab in our DFT code (84 atoms): 71 s on 16 vCPUs (Intel Xeon).", "rev-vdW-DF2 single point on a slab in our DFT code, with a search for lower electronic states, 3 runs (84 to 86 atoms): 55 to 1,392 s each on 16 vCPUs (AMD EPYC, Intel Xeon).", "r²SCAN+rVV10 single point on a slab in our DFT code, with a search for lower electronic states, 2 runs (84 to 86 atoms): 183 to 404 s each on 16 vCPUs (AMD EPYC, Intel Xeon).", "optB88-vdW single point on a slab in our DFT code, with a search for lower electronic states, 2 runs (84 to 86 atoms): 81 to 95 s each on 16 vCPUs (AMD EPYC, Intel Xeon).", "RPBE single point on a slab in our DFT code, with a search for lower electronic states, 2 runs (84 to 86 atoms): 66 to 168 s each on 16 vCPUs (AMD EPYC, Intel Xeon).", "searches for saddles and their ends with a learned potential, and not DFT (86 atoms): 23 s on one shared H100.", "rev-vdW-DF2 force constants of an adsorbate by finite differences in our DFT code (86 atoms): 353 s on 16 vCPUs (AMD EPYC)."]}